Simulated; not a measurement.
{"formula": "Ca4NF5", "space_group": "Immm", "property": "infrared spectrum", "method": {"name": "r²SCAN, from the harmonic vibrations at Γ and the Born charges", "program": "dft", "known_error": "In our tests of r²SCAN on 200 measured infrared and Raman lines of 41 crystals, half of the frequencies were within 1.6% and nine in ten within 7%, soft ones worst, but no intensity was compared with a measurement."}, "notes": ["By symmetry, the optical modes are 4Ag + 2B1g + 2B2g + 4B3g, seen in Raman spectra alone; 5B1u + 5B2u + 4B3u, seen in infrared spectra alone; and Au, seen in neither.", "Only a few kinds of bond are examined in naming a mode's motion, so it may also stretch others.", "The lines are at their harmonic, transverse frequencies. Stability away from Γ wasn't calculated. Intensities are areas, averaged over directions and for a mole of the formula as it's written. A relative one has the largest as 100, and is null where symmetry forbids the line. Brackets give the direction of the field that is absorbed. Only the main shares of the kinetic energy are given.", "The remaining notes are on the crystal's structure and ground state.", "The gap of a halide in r²SCAN is typically 25 to 35% too narrow, by our tests."], "caution": "Some of these results are doubtful; see the notes after them.", "values": {"infrared_active_lines": 14, "strongest_line_cm-1": 386, "its_intensity_km_per_mol": 845, "total_intensity_km_per_mol": 4166, "highest_polar_longitudinal_frequency_cm-1": 558, "lines": [{"frequency_cm-1": 103, "symmetry": "B3g", "relative_intensity": null, "raman_active": true, "kinetic_energy": "F 65%, Ca 35%"}, {"frequency_cm-1": 126, "symmetry": "B1u (∥ c)", "relative_intensity": 3, "raman_active": false, "kinetic_energy": "F 90%"}, {"frequency_cm-1": 132, "symmetry": "B2u (∥ b)", "relative_intensity": 2, "raman_active": false, "kinetic_energy": "Ca 60%, F 36%"}, {"frequency_cm-1": 154, "symmetry": "B3u (∥ a)", "relative_intensity": 2, "raman_active": false, "kinetic_energy": "Ca 63%, F 35%"}, {"frequency_cm-1": 162, "symmetry": "B1g", "relative_intensity": null, "raman_active": true, "kinetic_energy": "Ca 99%"}, {"frequency_cm-1": 174, "symmetry": "B2g", "relative_intensity": null, "raman_active": true, "kinetic_energy": "Ca 80%, F 20%"}, {"frequency_cm-1": 195, "symmetry": "Ag", "relative_intensity": null, "raman_active": true, "kinetic_energy": "Ca 92%"}, {"frequency_cm-1": 196, "symmetry": "B1u (∥ c)", "relative_intensity": 83, "raman_active": false, "kinetic_energy": "Ca 43%, F 35%, N 22%", "motion": "stretches Ca–N and Ca–F"}, {"frequency_cm-1": 208, "symmetry": "B3g", "relative_intensity": null, "raman_active": true, "kinetic_energy": "Ca 57%, F 43%"}, {"frequency_cm-1": 219, "symmetry": "Au", "relative_intensity": null, "raman_active": false, "kinetic_energy": "F 100%"}, {"frequency_cm-1": 233, "symmetry": "B3u (∥ a)", "relative_intensity": 56, "raman_active": false, "kinetic_energy": "F 77%, Ca 23%", "motion": "stretches Ca–F"}, {"frequency_cm-1": 237, "symmetry": "Ag", "relative_intensity": null, "raman_active": true, "kinetic_energy": "F 89%", "motion": "stretches Ca–F"}, {"frequency_cm-1": 260, "symmetry": "B2u (∥ b)", "relative_intensity": 47, "raman_active": false, "kinetic_energy": "F 56%, Ca 43%", "motion": "stretches Ca–F"}, {"frequency_cm-1": 269, "symmetry": "B3u (∥ a)", "relative_intensity": 46, "raman_active": false, "kinetic_energy": "F 52%, Ca 48%", "motion": "stretches Ca–F"}, {"frequency_cm-1": 270, "symmetry": "B2u (∥ b)", "relative_intensity": 21, "raman_active": false, "kinetic_energy": "F 92%", "motion": "stretches Ca–F"}, {"frequency_cm-1": 271, "symmetry": "B2u (∥ b)", "relative_intensity": 37, "raman_active": false, "kinetic_energy": "F 70%, Ca 26%", "motion": "stretches Ca–F"}, {"frequency_cm-1": 293, "symmetry": "B1g", "relative_intensity": null, "raman_active": true, "kinetic_energy": "F 99%"}, {"frequency_cm-1": 297, "symmetry": "B1u (∥ c)", "relative_intensity": 21, "raman_active": false, "kinetic_energy": "F 84%, Ca 15%"}, {"frequency_cm-1": 301, "symmetry": "B3g", "relative_intensity": null, "raman_active": true, "kinetic_energy": "Ca 67%, F 33%", "motion": "stretches Ca–F"}, {"frequency_cm-1": 305, "symmetry": "B2g", "relative_intensity": null, "raman_active": true, "kinetic_energy": "F 80%, Ca 20%", "motion": "stretches Ca–F"}, {"frequency_cm-1": 325, "symmetry": "B1u (∥ c)", "relative_intensity": 29, "raman_active": false, "kinetic_energy": "Ca 61%, F 39%", "motion": "stretches Ca–F"}, {"frequency_cm-1": 355, "symmetry": "Ag", "relative_intensity": null, "raman_active": true, "kinetic_energy": "Ca 86%"}, {"frequency_cm-1": 384, "symmetry": "Ag", "relative_intensity": null, "raman_active": true, "kinetic_energy": "F 89%"}, {"frequency_cm-1": 386, "symmetry": "B3u (∥ a)", "relative_intensity": 100, "raman_active": false, "kinetic_energy": "N 93%", "motion": "stretches Ca–N"}, {"frequency_cm-1": 390, "symmetry": "B3g", "relative_intensity": null, "raman_active": true, "kinetic_energy": "F 59%, Ca 41%", "motion": "stretches Ca–F"}, {"frequency_cm-1": 423, "symmetry": "B1u (∥ c)", "relative_intensity": 17, "raman_active": false, "kinetic_energy": "N 70%, F 17%", "motion": "stretches Ca–N"}, {"frequency_cm-1": 501, "symmetry": "B2u (∥ b)", "relative_intensity": 29, "raman_active": false, "kinetic_energy": "N 85%", "motion": "stretches Ca–N"}]}, "structure": {"cell": {"a": 3.558, "b": 6.419, "c": 13.061}, "sites": [["Ca", "4g", 0, 0.254, 0], ["Ca", "4i", 0, 0, 0.3105], ["N", "2c", 0.5, 0.5, 0], ["F", "2b", 0, 0.5, 0.5], ["F", "8l", 0, 0.2644, 0.175]], "relaxed_in": "r²SCAN", "starting_structure": "a calculated one from the Alexandria database"}, "ground_state": {"method": "r²SCAN", "program": "dft", "energy_above_hull_meV_per_atom": 39, "magnetic_order": "none"}, "notes_on_the_results": {"notes": ["The second strongest line, at 196 cm⁻¹, is 83% as strong as the strongest, so a small error could make them change places.", "The Born charges, as means over directions and each element's atoms, are 2.21 for Ca, −2.54 for N and −1.26 for F. A line's dipole needn't follow from the mean Born charges, since their principal values run from 1.72 to 2.60 for Ca, from −3.27 to −2.01 for N and from −1.83 to −0.68 for F."]}, "run_times": {"this_property": ["r²SCAN DFPT Γ-point phonons, permittivity and Born charges with their ground state (10 atoms, 120 k-points, further k-points of its own for the field's response): 12 s on 16 vCPUs (AMD EPYC)."]}}